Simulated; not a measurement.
{"material": "GeBi₂Te₄ on SnSe₂", "family": "stacked monolayers of unlike semiconductors", "design": {"first": "SnSe2", "second": "GeBi2Te4"}, "what": "The band offsets of one monolayer on another. The barrier for an electron is the second sheet's conduction edge less the first's, and for a hole the first's valence edge less the second's. Where a sheet's two faces are of different elements, the one named last faces the other sheet. A polar sheet's free structure may be given either way up. No sheet's stability was tested. Structures are Cartesian, in Å.", "method": "The programs are VASP 6.6.1 (our patched build r9) and our DFT code, both without spin polarisation. Each free sheet is relaxed in r²SCAN+rVV10 in VASP, within its structure type, after a rough relaxation in PBEsol. Its band edges against the vacuum are from HSE06 in VASP, plus a shift by spin–orbit coupling. Its r²SCAN edges, which are given for comparison, are also VASP's, without the coupling. For SnSe₂, the spin–orbit shift is from r²SCAN in VASP. For GeBi₂Te₄, the spin–orbit shift is the difference between HSE06's bands with and without the coupling, in our DFT code. That sheet's bands are then interpolated onto a finer k-mesh, with the help of r²SCAN's bands with the coupling, also from our DFT code. A slightly strained common cell gives the spacing, the binding and the dipole that joining makes, which is added to the offsets. The stack is relaxed in r²SCAN+rVV10 in VASP, with no dipole correction. Its binding and dipole are from single points in r²SCAN+rVV10 in our DFT code, with a dipole correction and without spin–orbit coupling. The common cell stands for a twisted or incommensurate stack, on which the spacing and binding depend. The sheets' mixing of states and screening of each other are left out, as are excitons, and an alloy is one ordered cell. The check against measurements used only VASP, with spin–orbit shifts from r²SCAN, so the steps in our DFT code are untested against measurement.", "check_against_measurements": {"summary": "No barrier for electrons was scored against a measurement in this family. Five between dichalcogenides of Mo, W or Pt were missed by 0.07 eV on average (Baranowski 2017, Li 2021, Catanzaro 2023, Zhao 2024, Zhang 2025). The one that was found for another sheet, from MoS₂ into BN, is converted from two measurements for holes that disagree (Xing 2020, Huberich 2026), and the calculation is 1.3 eV under their mean. The barrier for holes failed its check, mostly through doubtful measurements that it missed by up to 2.8 eV, as from WSe₂ into SnS₂ (Zribi 2019). It was 0.4 to 0.5 eV too small into BN from three dichalcogenides (Ulstrup 2019, Sushko 2020, Magorrian 2022), and 0.4 too large from MoSe₂ into PbI₂ (Xiao 2020). From WS₂ into GaS it is 0.97 eV, against 0.58 for stoichiometric GaS and 0.92 for a sulphur-poor film (Lu 2021). The least change below is a guess from those misses. No binding energy was checked.", "properties": {"barrier for electrons": {"bar": "unchecked", "least_change_taken_as_resolved": "0.6 eV"}}, "failed": {"barrier for holes": "an error in a change of 1.12 eV, against a bar of 0.35 and 1.07 for predicting no change, mostly through three doubtful measurements among nine"}}, "caution": "Some of these results are doubtful; see the notes after them.", "first": {"name": "SnSe2", "formula": "SnSe2", "structure_type": "octahedra, like CdI₂", "edges_against_the_facing_vacuum_eV": {"r2SCAN": {"valence": -6.34, "conduction": -5.214}, "HSE06": {"valence": -6.574, "conduction": -5.08}, "HSE06_with_spin_orbit_shift": {"valence": -6.52, "conduction": -5.068}}, "edges_in_this_cell's_zone": ["Γ", "M"], "gap_eV": 1.452, "least_direct_gap_eV": 1.83, "vacuum_rise_from_far_to_facing_side_eV": -0.0, "before_relaxing": {"symbols": ["Se", "Sn", "Se"], "cell": [[3.7037, 0.0, 0.0], [-1.85185, 3.207498, 0.0], [0.0, 0.0, 16.922763]], "positions": [[-0.0, 2.138332, 7.0], [0.0, 0.0, 8.461381], [1.85185, 1.069166, 9.922763]]}, "relaxed": {"symbols": ["Se", "Sn", "Se"], "cell": [[3.819432, 0.0, 0.0], [-1.909716, 3.307725, 0.0], [0.0, 0.0, 17.158352]], "positions": [[-0.0, 2.20515, 7.0], [-0.0, 0.0, 8.579176], [1.909716, 1.102575, 10.158352]]}}, "second": {"name": "GeBi2Te4", "formula": "GeBi2Te4", "structure_type": "seven planes, like GeBi₂Te₄", "edges_against_the_facing_vacuum_eV": {"r2SCAN": {"valence": -5.325, "conduction": -4.1}, "HSE06": {"valence": -5.469, "conduction": -4.064}, "HSE06_with_spin_orbit_shift": {"valence": -5.32, "conduction": -4.788}}, "edges_in_this_cell's_zone": ["0.39 Å⁻¹ from Γ", "Γ"], "gap_eV": 0.532, "least_direct_gap_eV": 0.641, "vacuum_rise_from_far_to_facing_side_eV": -0.0, "before_relaxing": {"symbols": ["Ge", "Te", "Te", "Bi", "Bi", "Te", "Te"], "cell": [[4.359044, 0.0, 0.0], [-2.179522, 3.775043, 0.0], [0.0, 0.0, 25.003277]], "positions": [[0.0, -0.0, 12.501639], [0.0, 2.516695, 10.839221], [2.179522, 1.258348, 14.164056], [2.179522, 1.258348, 8.738239], [0.0, 2.516695, 16.265038], [0.0, -0.0, 7.0], [0.0, -0.0, 18.003277]]}, "relaxed": {"symbols": ["Ge", "Te", "Te", "Bi", "Bi", "Te", "Te"], "cell": [[4.322099, 0.0, 0.0], [-2.161049, 3.743047, 0.0], [0.0, 0.0, 25.002492]], "positions": [[0.0, 0.0, 12.501247], [0.0, 2.495365, 10.846058], [2.161049, 1.247682, 14.156435], [2.161049, 1.247682, 8.742916], [-0.0, 2.495365, 16.259577], [0.0, 0.0, 7.000001], [0.0, 0.0, 18.002493]]}}, "alignment": "type II, with electrons in SnSe₂ and holes in GeBi₂Te₄, 0.40 eV apart", "barriers_from_first_into_second_eV": {"electron": 0.134, "hole": -1.053}, "stack": {"principal_strains": [[-0.0099, -0.0099], [0.0103, 0.0103]], "spacing_A": 3.523, "rigid_binding_meV_per_A2": 13.53, "rise_of_second_sheet_by_the_dipole_eV": -0.147, "before_relaxing": {"symbols": ["Se", "Sn", "Se", "Se", "Sn", "Se", "Se", "Sn", "Se", "Se", "Sn", "Se", "Ge", "Te", "Te", "Bi", "Bi", "Te", "Te", "Ge", "Te", "Te", "Bi", "Bi", "Te", "Te", "Ge", "Te", "Te", "Bi", "Bi", "Te", "Te"], "cell": [[7.562865, 0.0, 0.0], [-3.781433, 6.549633, 0.0], [0.0, 0.0, 31.589844]], "positions": [[-0.0, 2.183211, 7.0], [0.0, 0.0, 8.579176], [1.890716, 1.091605, 10.158352], [-1.890716, 5.458027, 7.0], [-1.890716, 3.274816, 8.579176], [-0.0, 4.366422, 10.158352], [3.781433, 2.183211, 7.0], [3.781433, 0.0, 8.579176], [5.672149, 1.091605, 10.158352], [1.890716, 5.458027, 7.0], [1.890716, 3.274816, 8.579176], [3.781433, 4.366422, 10.158352], [4.091433, 2.353211, 19.088598], [2.830955, 0.17, 20.743787], [1.570478, 2.353211, 17.43341], [1.570478, 2.353211, 22.846929], [2.830955, 0.17, 15.330268], [4.091433, 2.353211, 24.589844], [4.091433, 2.353211, 13.587352], [0.31, 4.536422, 19.088598], [-0.950477, 2.35321, 20.743787], [-2.210954, 4.536422, 17.43341], [-2.210954, 4.536422, 22.846929], [-0.950477, 2.35321, 15.330268], [0.31, 4.536422, 24.589844], [0.31, 4.536422, 13.587352], [0.31, 0.17, 19.088598], [2.830955, 4.536421, 20.743787], [5.351911, 0.17, 17.43341], [5.351911, 0.17, 22.846929], [2.830955, 4.536421, 15.330268], [0.31, 0.17, 24.589844], [0.31, 0.17, 13.587352]]}, "relaxed": {"symbols": ["Se", "Sn", "Se", "Se", "Sn", "Se", "Se", "Sn", "Se", "Se", "Sn", "Se", "Ge", "Te", "Te", "Bi", "Bi", "Te", "Te", "Ge", "Te", "Te", "Bi", "Bi", "Te", "Te", "Ge", "Te", "Te", "Bi", "Bi", "Te", "Te"], "cell": [[7.562865, 0.0, 0.0], [-3.781433, 6.549633, 0.0], [0.0, 0.0, 31.676496]], "positions": [[0.000816, 2.178802, 7.00202], [-0.000897, -0.000523, 8.599134], [1.900388, 1.097932, 10.195559], [-1.89382, 5.462034, 7.001706], [-1.894034, 3.27292, 8.5903], [-0.00851, 4.361926, 10.166944], [3.784649, 2.185024, 7.0], [3.781375, 0.003582, 8.590377], [5.671588, 1.087285, 10.196822], [1.890192, 5.456935, 7.002332], [1.893588, 3.272786, 8.590696], [3.778449, 4.36779, 10.19681], [4.094631, 2.355788, 19.194355], [2.831045, 0.169861, 20.851408], [1.569542, 2.353193, 17.540215], [1.570669, 2.353572, 22.953558], [2.829399, 0.17347, 15.437637], [4.091597, 2.353066, 24.67557], [4.087853, 2.353314, 13.700694], [0.309546, 4.53366, 19.19162], [-0.950524, 2.353212, 20.849922], [-2.208502, 4.535057, 17.541985], [-2.210807, 4.536908, 22.952622], [-0.952349, 2.348779, 15.439393], [0.311095, 4.537028, 24.676262], [0.318752, 4.541236, 13.734534], [0.306572, 0.16898, 19.195387], [2.831757, 4.536614, 20.851326], [5.350572, 0.171852, 17.539592], [5.352017, 0.169518, 22.952953], [2.834018, 4.53751, 15.438611], [0.310307, 0.170091, 24.676496], [0.306223, 0.166388, 13.700412]]}}, "notes_on_the_results": {"warnings": ["One barrier is too near zero for this method to settle the type of alignment."]}, "run_times": ["HSE06 bands of a free sheet in our DFT code, on 12×12 k-points (7 atoms): 44 s on 16 vCPUs (Intel Xeon).", "HSE06 bands of a free sheet with spin–orbit coupling in our DFT code, on 12×12 k-points (7 atoms): 2,138 s on 16 vCPUs (Intel Xeon).", "r²SCAN bands of a free sheet with spin–orbit coupling in our DFT code, on 24×24 k-points (7 atoms): 29 s on 16 vCPUs (Intel Xeon).", "single point in r²SCAN+rVV10, in our DFT code, 3 runs (12 to 33 atoms): 13 to 26 s each on 8 vCPUs (AMD EPYC)."]}